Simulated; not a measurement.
{"formula": "La6Mg3N", "space_group": "R-3m", "property": "Bader charges", "method": {"name": "r²SCAN, with Bader's analysis of the density", "program": "our DFT code", "known_error": "In our tests on over 100 crystals, our DFT code's and VASP's mean charges of an element differed by 0.01 e in the median, and by about 0.3 e at most, in perchlorates, where our DFT code's match a calculation with all the electrons."}, "notes": ["Sites are numbered by element in the order of the structure's list, and are given only where an element's atoms differ by 0.05 e or more.", "A Bader charge is not an oxidation state: in a salt it's usually smaller, and in an alloy it also counts how the atoms share the space.", "Our own script averages the atoms' charges, and gives any maximum of the density on a bond between two like atoms of a non-metal or metalloid to those atoms.", "Electrons between the atoms, as in an electride, count as an atom's unless the density has a maximum there."], "caution": "The crystal's structure or ground state is in some doubt; see the notes after the results.", "structure": {"cell": {"a": 10.965, "c": 17.445}, "sites": [["La", "18h", 0.1067, 0.8933, 0.4137], ["La", "18h", 0.1104, 0.8896, 0.082], ["Mg", "18h", 0.1073, 0.8927, 0.7521], ["N", "3a", 0, 0, 0], ["N", "3b", 0, 0, 0.5]], "relaxed_in": "r²SCAN", "starting_structure": "a calculated one from the Alexandria database"}, "values": {"mean_charges_e": {"La": 0.53, "Mg": -0.46, "N": -1.81}, "charges_of_unlike_sites_e": {"La1": 0.41, "La2": 0.65}, "mean_basin_volumes_Å3": {"La": 32.8, "Mg": 30.7, "N": 14.1}}, "ground_state": {"method": "r²SCAN", "program": "our DFT code", "energy_above_hull_meV_per_atom": 93, "magnetic_order": "ferromagnetic", "kind_of_order_is_decided_in_this_method": false}, "notes_on_the_results": {"notes": ["The remaining notes are on the crystal's structure and ground state.", "The magnetic order is undecided, since a rougher run with opposed spins, which are slight within the atomic spheres, ended near or below parallel spins and wasn't followed up. DFT often gives a metal weak moments that the real one lacks, so this one's may not be real."]}, "run_times": {"this_property": ["Our DFT code, r²SCAN single point with Bader charges, 2 runs (20 atoms, 175 k-points, spin-polarised): 95 s to 3.0 min each on 16 vCPUs (Intel Xeon)."]}}